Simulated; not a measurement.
{"formula": "BaYSn", "space_group": "P4/nmm", "property": "orbital make-up of the electronic states", "method": {"name": "r²SCAN, with Löwdin's projections of the states", "program": "our DFT code", "known_error": "In our tests on 61 crystals, our DFT code and VASP agreed within 0.05 eV on a centre and 1 point on a share nine times in ten, but another choice of orbitals often changes a share by 10 to 60% of itself, and typically moves a centre by 0.1 eV, or by 0.3 for an early metal's d and 0.7 for a metal's p."}, "notes": ["Our DFT code projects the states on free atoms' orbitals, made orthogonal by Löwdin's method, and our own script averages over energy, so counts and shares are approximate.", "A shell's centre is the mean energy of the middle 80% of its filled states, over all its element's atoms, and its marks are the means around their 10% and 90% points. Its count includes its share of the bonds, so a formally empty shell has one too.", "Energies are from the Fermi level, and states are counted down to −17 eV. A shell may have gaps between its marks, so its centre is a mean and needn't be a level. Weight in a distant band can pull a mark far out, and the centre too.", "Densities of states are of both spins, and are converged to about 5%, except beside narrow peaks and in dips. Those at the Fermi level are averaged over about 0.1 eV, so beside a steep edge they take in its tail.", "The rest of the states lies in shells that aren't named, such as most elements' outer s, or in no orbital, as between the atoms. Most metals' empty p shells aren't projected on, so their neighbours' counts and shares take in part of that weight.", "The empty d shell of Ba is projected on for the shares, and not for the counts.", "The d shells of Ba and Y are wide enough to take in part of the neighbours' states, so their weight in the filled states and at the Fermi level can be too high.", "These states are calculated without spin–orbit coupling, which would split Ba 5p and Sn 5p.", "The remaining notes are on the crystal's structure and ground state.", "r²SCAN can give a metal moments that are too large, or that the real one lacks, and can choose the wrong order."], "structure": {"origin_choice": 2, "cell": {"a": 5.035, "c": 8.936}, "sites": [["Ba", "2c", 0.25, 0.25, 0.3525], ["Y", "2a", 0.75, 0.25, 0], ["Sn", "2c", 0.25, 0.25, 0.7755]], "relaxed_in": "r²SCAN", "starting_structure": "a calculated one from the Alexandria database"}, "values": {"filled_shells": {"Ba 5p": {"electrons_per_atom": 6.0, "centre_eV": -14.36, "lower_mark_eV": -14.5, "upper_mark_eV": -14.2}, "Y 4d": {"electrons_per_atom": 2.0, "centre_eV": -1.45, "lower_mark_eV": -5.0, "upper_mark_eV": -0.3}, "Sn 5s": {"electrons_per_atom": 1.5, "centre_eV": -7.04, "lower_mark_eV": -7.4, "upper_mark_eV": -6.0}, "Sn 5p": {"electrons_per_atom": 3.8, "centre_eV": -1.63, "lower_mark_eV": -2.7, "upper_mark_eV": -0.9}}, "states_at_the_fermi_level_per_eV_per_atom": 0.11, "shares_at_the_fermi_level_percent": {"Y 4d": 47, "Ba 5d": 37, "Sn 5p": 9, "Sn 5s": 1, "the rest": 7}, "states_at_the_fermi_level_per_eV_per_atom_of_its_element": {"Ba 5d": 0.12, "Y 4d": 0.16, "Sn 5s": 0.002, "Sn 5p": 0.029}}, "ground_state": {"method": "r²SCAN", "program": "our DFT code", "energy_above_hull_meV_per_atom": 25, "magnetic_order": "antiferromagnetic"}, "notes_on_the_results": {"notes": ["Within 1.5 eV of the Fermi level the density of states, per eV and atom and averaged over about 0.1 eV, is highest (2.30) at −1.30 eV. It stays above half of that from −1.58 to −1.12 eV, which reaches beyond those 1.5 eV. Within 1.5 eV of the Fermi level it is lowest (0.11) at the Fermi level."]}, "run_times": {"this_property": ["Our DFT code, r²SCAN single point with density of states, 2 runs (12 atoms, 147 k-points, 676-point k-mesh for the density of states, spin-polarised): 51 to 60 s each on 16 vCPUs (AMD EPYC).", "Of these, the runs added for the analysis of the shells (methods run: r²SCAN) used 16 vCPU-minutes.", "Of these, the runs added for the analysis of the Fermi level (methods run: r²SCAN) used 14 vCPU-minutes.", "A calculation may also rest on runs that weren't added for it."]}}